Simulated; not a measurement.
{"property": "core-level binding energies and their shifts (XPS)", "surface": "hydroxylated α-Al₂O₃(0001), with 15.3 bridging OH per nm²", "species": "AlBr3 (aluminium tribromide), adsorbed whole. Its Al is bonded to 3 O of the surface. It accepts 3 hydrogen bonds.", "structure_from": "r²SCAN+rVV10 in our DFT code relaxed it, after a search with a learned potential. It's the lowest structure found in which the adsorbate stays whole, and its reactions, which may lead lower, weren't searched for. In that functional it lies at -2.98 eV from the clean slab and the free adsorbate.", "series": ["Core levels after adsorption of compounds of Al on hydroxylated α-Al₂O₃(0001), with 15.3 bridging OH per nm², changing the ligands", "Core levels after adsorption of the compounds MBr3 on hydroxylated α-Al₂O₃(0001), with 15.3 bridging OH per nm², changing the central atom M", "Core levels after adsorption of AlBr3 on the metals, nitrides and oxides that meet in selective deposition, changing the surface"], "slab": "The slab was cut from the bulk crystal, with 4 Al–O₃–Al layers, of which the lowest is held. Each outer Al was replaced by three H. Its back is bare and relaxed. Here its cell has 50 Al, 84 O, 21 H and 3 Br in all, on 1.37 nm², which makes 0.73 of the added species per nm².", "definition": "A binding energy is the energy that takes one electron out of that atom's core shell, with the other electrons relaxed and the nuclei held, as in the main line of an X-ray photoelectron spectrum (XPS). It counts from the clean face's vacuum level, with the substrate's own lines held where they are on the clean face, as spectra are aligned in practice. A measured spectrum counts from the sample's Fermi level, and so lies several eV lower, so it's the distances between the lines here, the substrate's included, that compare with one. A shift is this line less the other, so that a positive one is a higher binding energy. Its initial-state part is the change in the depth of the shell's Kohn–Sham level without a hole, and its final-state part is the rest, which is negative where the hole is better screened. Satellites, multiplets and vibrations are left out.", "method": "Plane-wave PAW DFT in VASP 6.6.1, in r²SCAN, HSE06 and PBEsol, all on that one structure, with a cutoff of 450 eV, real-space projectors, Gaussian smearing of 0.05 eV, the Γ point, and the Coulomb kernel cut off across the vacuum. The PAW files are Al_GW, O, H and Br_GW. Each energy is the difference of two self-consistent total energies, with and without the hole (ΔSCF). The hole is spherical and has no spin, and the rest of the core is frozen. The runs have no spin. The electron leaves the slab. Our own classical correction turns the thin slab, with a hole in every cell, into a thick solid with one hole. It treats the hole as a charge in a layered dielectric (after Komsa and Pasquarello, Phys. Rev. Lett. 110, 095505, 2013), whose permittivity is the slab's own answer to a field in r²SCAN. With a hole the bands' fillings are held, with few or no empty bands, so VASP's warnings of too few bands and of their order are expected. The energy is minimised until a step gains under 3 meV, or for at most 16 steps (twice, if those still gain over 30), in PBEsol from the ground state's orbitals, and then in each other functional from the last one's. That aims at the state which grows out of the ground state, though where the hole pulls an empty level down, electrons can drift into it. Charges are Bader's, from critic2, and count the hole's own. They're only a rough guide to a shift, since a hole makes its atom's basin swell, and the border between two atoms of one element moves easily. So a species' gain of Bader electrons overstates what the hole draws from the slab, most of all where its atom is bonded to the surface. A bond here is a distance within about 0.4 Å of the sum of two covalent radii.", "scale": "The calculation gives only differences, so each functional is made to match one measured line of each element, which no shift depends on: Al 2p3/2 at 72.7 eV from the Fermi level in aluminium (as given by Preobrajenski et al., 2021), with HSE06 made to match r²SCAN on AlCl3 gas instead; Br 3d5/2 at 77.36 eV in HBr gas (as given by Beach, 1985); O 1s at 539.9 eV in H2O gas (as given by Ozaki et al., 2016). ", "known_errors": "Our lab check was on OH, water and small molecules on oxides, half of them on TiO₂. r²SCAN missed 14 measured shifts between two lines of one element in one sample by 0.30 eV on average, or 11% of their mean size (HSE06 by 0.31 eV and PBEsol by 0.29 eV), and by 1.1 at most, and had the right sign in 14 of the 14 of 0.2 eV or more. It missed 4 distances between lines of unlike elements by 0.34 eV on average, or 0.16% (HSE06 by 0.26 eV and PBEsol by 0.53 eV), and by 0.5 at most. That met our own marks. It had no case like this one, with such a species on this sort of substrate, so these values' errors may be larger. The scale of Al is set in a metallic crystal, and carries over to other materials less well. On such scales r²SCAN's binding energies of gases were off from measurements by -0.1 to +0.1 eV for Sn, -1.2 to -0.3 eV for Ti, -1.1 to -0.3 eV for Cr, +0.3 to +0.4 eV for Fe and +0.2 to +0.9 eV for Co (at most 0.3%), and no other element was tested. A distance between such a line and another element's has that error too, and shifts between like compounds should be surer. On the molecules by which we chose the PAW files, r²SCAN's shifts differed on average from those of all-electron PySCF, whose whole core relaxes, by 0.15 eV for Al (6%; 6 molecules; 0.09 eV in the final-state part alone), 0.08 eV for Br (3%; 4 molecules; 0.01 eV in the final-state part alone) and 0.03 eV for O (2%; 8 molecules; 0.05 eV in the final-state part alone). In tests on a few insulators and semiconductors, a line moved by 0.03 eV on average and 0.16 at most with the holes twice as far apart, at the same coverage (21 holes, in PBEsol); by 0.03 eV on average and 0.10 at most with a thicker slab (9 holes, in PBEsol); by 0.01 eV on average and 0.08 at most with a finer k-mesh (15 holes, in PBEsol); by 0.03 eV on average and 0.13 at most with a cutoff of 600 eV and exact projectors (9 holes, in r²SCAN). Between our thin slabs of one compound, the distance of the substrate's own lines from each other varies by up to about 0.4 eV (0.7 in SrTiO₃). No shift of a surface species from a free molecule was checked against measurements, and such a one also has the error of the face's vacuum level. The lines are for this coverage, and include the field of the species in the other cells. In three PBEsol tests outside metals, a quarter of the coverage moved a line by 0.14 to 0.37 eV, or 14 to 27% of the species' change to the vacuum level. A line also depends on its structure: bonds 0.02 Å shorter moved one molecule's Hf 4f by 0.22 eV.", "substrate": {"about": "Its own lines are of a hole on one atom near the clean slab's middle, which is only 4 Å under its outermost atoms, moved by their initial-state shifts to the mean of that element's atoms there.", "binding_energy_eV": {"Al 2p3/2": {"r²SCAN": 77.52, "HSE06": 77.42, "PBEsol": 77.28}, "O 1s": {"r²SCAN": 534.24, "HSE06": 534.16, "PBEsol": 534.34}}, "standard_deviation_of_those_atoms'_levels_in_r²SCAN_eV": {"Al": 0.13, "O": 0.04}, "electronic_permittivity_in_the_slab's_middle_in_r²SCAN": 3.1, "change_of_the_vacuum_level_from_the_clean_face's_in_r²SCAN_eV": 2.12}, "lines": [{"line": "Al 2p3/2", "atom": "Al1", "which_is": "Al in AlBr3, bonded to 3 Br, and to 3 O of the surface", "atoms_like_it_with_itself": 1, "bond_lengths_ang": {"Br": [2.41, 2.46, 2.46], "surface O": [1.99, 2.0, 2.02]}, "height_over_the_clean_face's_outermost_heavy_atom_ang": 1.4, "binding_energy_eV": {"r²SCAN": 78.78, "HSE06": 78.72, "PBEsol": 78.5}, "shifts": [{"from": "the substrate's own line", "eV": {"r²SCAN": 1.26, "HSE06": 1.3, "PBEsol": 1.22}, "initial-state_part_in_r²SCAN_eV": 1.5, "final-state_part_in_r²SCAN_eV": -0.24}, {"from": "free AlBr3's Al bonded to 3 Br", "eV": {"r²SCAN": -3.49, "HSE06": -3.56, "PBEsol": -3.55}, "initial-state_part_in_r²SCAN_eV": -2.57, "final-state_part_in_r²SCAN_eV": -0.92}], "in_r²SCAN": {"bader_charge_without_and_with_the_hole_e": [2.42, 2.42], "species'_gain_of_bader_electrons_with_the_hole": 0.28, "correction_for_the_hole's_images_already_included_eV": 2.44}}, {"line": "Br 3d5/2", "atom": "Br2", "which_is": "Br in AlBr3, bonded to Al", "atoms_like_it_with_itself": 3, "bond_lengths_ang": {"Al": [2.46]}, "hydrogen_bonds": ["accepted from O, 2.27 Å from the H"], "height_over_the_clean_face's_outermost_heavy_atom_ang": 2.7, "binding_energy_eV": {"r²SCAN": 72.24, "HSE06": 72.19, "PBEsol": 72.33}, "shifts": [{"from": "free AlBr3's Br bonded to Al", "eV": {"r²SCAN": -4.2, "HSE06": -4.25, "PBEsol": -4.11}, "initial-state_part_in_r²SCAN_eV": -3.16, "final-state_part_in_r²SCAN_eV": -1.04}], "in_r²SCAN": {"bader_charge_without_and_with_the_hole_e": [-0.78, 0.02], "species'_gain_of_bader_electrons_with_the_hole": 0.14, "range_of_the_like_atoms'_initial-state_shifts_from_this_one_eV": [-0.1, 0.07], "correction_for_the_hole's_images_already_included_eV": 2.52}}, {"line": "O 1s", "atom": "O3", "which_is": "surface O bonded to H and 2 Al, and to Al of the species", "atoms_like_it_with_itself": 3, "bond_lengths_ang": {"H": [0.98], "Al": [1.9, 2.02], "species Al": [2.0]}, "hydrogen_bonds": ["donated to O, 2.09 Å from the H", "donated to O, 2.02 Å from the H"], "height_over_the_clean_face's_outermost_heavy_atom_ang": 0.0, "binding_energy_eV": {"r²SCAN": 536.23, "HSE06": 536.15, "PBEsol": 536.18}, "shifts": [{"from": "the substrate's own line", "eV": {"r²SCAN": 1.99, "HSE06": 1.99, "PBEsol": 1.84}, "initial-state_part_in_r²SCAN_eV": 1.51, "final-state_part_in_r²SCAN_eV": 0.48}], "in_r²SCAN": {"bader_charge_without_and_with_the_hole_e": [-1.55, -0.98], "range_of_the_like_atoms'_initial-state_shifts_from_this_one_eV": [-0.01, 0.15], "correction_for_the_hole's_images_already_included_eV": 2.26}}], "agreement_of_the_functionals": {"shifts_whose_sign_they_agree_on": 4, "shifts_whose_sign_they_disagree_on": 0, "their_mean_span": "0.11 eV, or 4% of the shifts' mean size"}, "clean_face's_top_atoms'_binding_energies_in_r²SCAN_eV": ["O bonded to H and 2 Al, 0.0 Å deep: 535.89", "Al bonded to 6 O, 0.9 Å deep: 77.47", "Al bonded to 6 O, 1.2 Å deep: 77.80", "O bonded to 4 Al, 2.2 Å deep: 534.48"], "structure": {"about": "In Å, with z along the outward normal. The atoms with lines are numbered, and the rest of the species and the slab's nearest atoms follow.", "cell_ang": [[12.576, 0.0, 0.0], [-6.288, 10.891, 0.0], [0.0, 0.0, 20.0]], "atoms": ["Al1 0.00 0.00 0.00", "Br2 0.05 -2.09 1.29", "O3 1.31 -0.53 -1.42", "Br -1.88 0.92 1.29", "Br 1.72 1.07 1.31", "H 2.10 0.06 -1.39", "Al 1.77 -2.12 -2.35", "O -0.25 1.38 -1.41", "Al -0.02 -0.02 -2.85", "O -1.09 -0.93 -1.42", "H -3.02 1.00 -0.56", "H 2.49 2.04 -0.59", "H 0.69 -3.25 -0.56", "H -0.76 -1.85 -1.45", "H -1.15 1.77 -1.38", "O 0.38 -1.64 -3.61", "O 2.87 -1.16 -3.57", "O 1.16 1.10 -3.62", "O 0.55 -3.18 -1.52", "O 3.26 -2.56 -1.46", "O 2.40 2.05 -1.55", "O 4.18 -0.11 -1.48", "H 3.39 -2.39 -0.53", "H -1.57 -3.34 -0.96", "O -3.07 0.95 -1.54", "H 4.37 -0.28 -0.55", "Al 0.89 2.57 -2.33", "H -1.91 3.79 -0.55", "Al 2.70 0.47 -4.46"]}, "run_times": ["the ground state of a slab in VASP, in PBEsol and then r²SCAN and then HSE06, with its answer to a field (158 atoms): 1,747 s on 16 vCPUs (Intel Xeon).", "a core hole of a slab in VASP, in PBEsol and then r²SCAN and then HSE06, 3 runs (158 atoms): 831 to 1,164 s each on 16 vCPUs (AMD EPYC)."]}